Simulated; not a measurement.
{"formula": "SrGa2I8", "space_group": "C2/m", "property": "relaxed structure and formation energy", "method": {"name": "r²SCAN+rVV10", "program": "our DFT code", "known_error": "On crystals of molecules or chains in our tests, it missed measured formation enthalpies by 0.07 eV per atom and volumes by 3% on average. Its competing phases and elements may have used any of our builds. Put on one zero, their energies agreed within 0.13 meV per atom in nine of ten, but about one magnetic run in fifty ended in another state."}, "notes": ["A learned potential took the relaxation's first steps, and DFT finished it. No distortion of lower symmetry was looked for, except any that an order of spins or orbitals brings, so the crystal may be unstable against one.", "The values with spin–orbit coupling rest on a further run, with no atom moved. All the others leave it out. In our tests on six compounds, our DFT code and VASP differed by 0.01 eV per atom on average in the coupling's effect on the formation energy.", "The hull is built from a list of measured and predicted phases of these elements, in the same method. Most of those were relaxed by a learned potential and then loosely by DFT, which in a few left the potential's cell as it was.", "A label such as I1 counts that element's sites, in the structure's order.", "The gap of a halide in r²SCAN+rVV10 is typically 25 to 35% too narrow, by our tests.", "With spin–orbit coupling a gap in r²SCAN+rVV10 is usually too narrow, so it needn't be nearer the real one than the gap without."], "structure": {"cell": {"a": 14.145, "b": 9.917, "c": 7.195, "beta": 99.68}, "sites": [["Sr", "2a", 0, 0, 0], ["Ga", "4i", 0.2009, 0, 0.6623], ["I", "4i", 0.198, 0, 0.3026], ["I", "4i", 0.3761, 0, 0.8089], ["I", "8j", 0.1093, 0.2086, 0.7539]], "relaxed_in": "r²SCAN+rVV10", "before_relaxation": {"source": "a calculated one from the Open Quantum Materials Database", "space_group": "C2/m", "cell": {"a": 14.277, "b": 11.515, "c": 7.296, "beta": 99.6}, "sites": [["Sr", "2a", 0, 0, 0], ["Ga", "4i", 0.2033, 0, 0.6662], ["I", "4i", 0.2029, 0, 0.3081], ["I", "4i", 0.3753, 0, 0.8276], ["I", "8j", 0.1117, 0.1823, 0.7589]]}}, "values": {"formation_energy_eV_per_atom": -0.91, "energy_above_hull_meV_per_atom": 24, "cohesive_energy_eV_per_atom": 2.69, "band_gap_eV": 2.61, "gap_is_direct": false, "least_direct_gap_eV": 2.66, "density_g_per_cm3": 4.15, "volume_Å3_per_atom": 45.23, "magnetic_order": "none", "formation_energy_with_spin_orbit_eV_per_atom": -0.896, "band_gap_with_spin_orbit_eV": 2.36, "least_direct_gap_with_spin_orbit_eV": 2.42, "dimensions_of_bonding": 1, "is_polar": false, "nearest_neighbours_Å": {"Ga–I": 2.53, "Sr–I": 3.25}, "neighbours": {"Sr": "6 I (2 at 3.25 and 4 at 3.28 Å) [SrI₆ octahedron, angles 78 to 102°]", "Ga": "4 I (1 at 2.53 and 3 at 2.58 Å) [GaI₄ tetrahedron, angles 106 to 113°]", "I1": "1 Ga at 2.58 Å and 1 Sr at 3.25 Å", "I2": "1 Ga at 2.53 Å", "I3": "1 Ga at 2.58 Å and 1 Sr at 3.28 Å"}, "lowest_mixture_of_other_formulas": [{"formula": "GaI3", "space_group": "P2_1/c", "share_of_atoms": 0.727, "formation_energy_eV_per_atom": -0.543, "structure_is_from": "the Materials Project"}, {"formula": "SrI2", "space_group": "Pnma", "share_of_atoms": 0.273, "formation_energy_eV_per_atom": -1.944, "structure_is_from": "the Materials Project"}], "energy_above_that_mixture_meV_per_atom": 15}, "notes_on_the_results": {"notes": ["Through its 6 I, Sr shares edges with 2 Ga, and corners with 2 Ga. Through its 4 I, Ga shares an edge with 1 Sr, and a corner with 1 Sr.", "The strongest bonds, judged by their lengths, form chains, and the shortest contact between those is I–I at 4.04 Å.", "The formation energy is relative to fcc Sr (ferromagnetic in r²SCAN+rVV10, unlike the real metal; the moments lower that metal by about 8 meV per Sr atom), α-Ga and solid I₂.", "The crystal lies 24 meV per atom above another structure of this formula, one built by analogy with a form of SrAl₂Cl₈, in space group P2/c. That structure has a formation energy of −0.934 eV per atom and 42.1 Å³ per atom, and is listed with 22 atoms in its primitive cell. On its own mesh of k-points, that structure's gap is 2.4 eV in r²SCAN+rVV10.", "No moments survive from a start with parallel spins.", "The band gap is indirect, from the zone-boundary point k = (0.5, 0.5, −0.5) to the zone-boundary point k = (0, 0, 0.5). The least direct gap lies at the zone-boundary point k = (0, 0, 0.5). Here k is in the reciprocal axes of the conventional cell."]}, "run_times": {"relaxation_and_ground_state": ["The learned potential PET-MAD, first guess at the structure, which DFT may not use (11 atoms): 13 s on 4 vCPUs (AMD EPYC).", "Our DFT code, r²SCAN+rVV10 single point, 2 runs (11 atoms): 9 s (12 k-points) and 46 s (24 k-points, spin-polarised) on 4 vCPUs (Intel Xeon).", "Our DFT code, r²SCAN+rVV10 relaxation, 3 runs (11 atoms): from 9 s (24 k-points, 2 steps) to 20 s (24 k-points, 9 steps) on 16 vCPUs (Intel Xeon), summing to 44 s.", "Our DFT code, r²SCAN+rVV10 single point with band energies, 2 runs (11 atoms, 24 k-points): 9 s (bands at 69 k-points) and 16 s (bands at 41 k-points) on 16 vCPUs.", "Our DFT code, r²SCAN+rVV10 single point with band energies, 2 runs (11 atoms, 24 k-points, bands at 17 k-points): 15 to 16 s each on 4 vCPUs (Intel Xeon).", "Our DFT code, r²SCAN+rVV10+SOC single point with band energies, 2 runs (11 atoms, 12 k-points): 20 s (with a search for the band edges over many further k-points) and 22 s (bands at 11 k-points) on 16 vCPUs (Intel Xeon).", "Together these used 36 vCPU-minutes."]}}